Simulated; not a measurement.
{"formula": "CsCdIrBr6", "space_group": "P312", "property": "effective masses", "method": {"name": "r²SCAN+rVV10 without spin–orbit coupling or phonons, as the bare bands' conductivity masses, averaged over each edge's carriers at 300 K", "program": "The DFT code and BoltzTraP2 26.3.1"}, "notes": ["A carrier's mass is the harmonic mean over directions.", "The distance to the next band is the least at one k-point, among the states within 0.1 eV of the edge.", "Spin–orbit coupling on its heavy atoms can change the masses markedly.", "Coordinates of k are in the reciprocal axes of the conventional cell.", "The remaining notes are on the crystal's structure and ground state.", "In our tests on compounds of Rh, Ir, Pd, Pt or Au with oxygen or a halogen, the gap in r²SCAN+rVV10 was typically 30 to 50% narrower than HSE06's, which may itself be too wide.", "With spin–orbit coupling a gap in r²SCAN+rVV10 is usually too narrow, so it needn't be nearer the real one than the gap without."], "caution": "Some of these results are doubtful; see the notes after them.", "values": {"electron_mass_mₑ": 4.6, "electron_masses_by_direction_mₑ": {"in the ab plane": 4.8, "along c": 4.1}, "electron_density_of_states_mass_mₑ": 10, "effective_density_of_conduction_states_at_300_K_per_cm3": 8e+20, "conduction_bottom_at": "near k = (0.42, −0.21, 0.39)", "distance_to_the_next_conduction_band_eV": 0.03, "hole_mass_mₑ": 6.0, "hole_masses_by_direction_mₑ": {"in the ab plane": 4.7, "along c": 13}, "hole_density_of_states_mass_mₑ": 9.9, "effective_density_of_valence_states_at_300_K_per_cm3": 7.8e+20, "valence_top_at": "M", "distance_to_the_next_valence_band_eV": 0.0}, "structure": {"cell": {"a": 6.804, "c": 8.066}, "sites": [["Cs", "1a", 0, 0, 0], ["Cd", "1d", "1/3", "2/3", 0.5], ["Ir", "1f", "2/3", "1/3", 0.5], ["Br", "6l", 0.3746, 0.0307, 0.6808]], "relaxed_in": "r²SCAN+rVV10", "starting_structure": "a calculated one from the Alexandria database"}, "ground_state": {"method": "r²SCAN+rVV10", "program": "dft", "energy_above_hull_meV_per_atom": 61, "magnetic_order": "none"}, "notes_on_the_results": {"notes": ["A check of the slopes at some points suggests that the interpolation makes the holes about 8% too heavy."], "on_the_method": {"known_error": "We have no test on bands as narrow as its electrons' and holes', whose masses depend strongly on the functional, and whose real carriers often hop as small polarons."}}, "run_times": {"this_property": ["r²SCAN+rVV10 single point with band energies, 2 runs (9 atoms, 48 k-points): 8 s (bands at 1 k-point) and 14 s (bands at 27 k-points) on 4 vCPUs (Intel Xeon).", "r²SCAN+rVV10 single point with band energies, 4 runs (9 atoms, 48 k-points): from 11 s (bands at 199 k-points) to 37 s (bands at 320 k-points) on 16 vCPUs (Intel Xeon), summing to 88 s.", "BoltzTraP2, band interpolation and Boltzmann transport (9 atoms, 5 bands, 361 irreducible k-points): 5 s on 4 vCPUs (Intel Xeon).", "Together these used 25 vCPU-minutes."]}}